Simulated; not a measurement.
{"formula": "C5H3BrOS", "space_group": "P2_1/c", "property": "spin–orbit splittings at the band edges", "method": {"name": "r²SCAN with spin–orbit coupling", "program": "dft", "known_error": "In our tests on 11 semiconductors with no atom heavier than tellurium, r²SCAN's split-off energies were typically 5% under the measured ones (in Carrier and Wei, arXiv:cond-mat/0403409), while its gaps are usually too narrow, and its spin splittings have had only one test against measurement (Sakano et al., arXiv:1205.3005)."}, "notes": ["The bands, and so the gap, were made self-consistent with spin–orbit coupling, with no atom moved.", "The crystal has an inversion, which with time reversal keeps every level twofold, so no band's spins are split.", "Coordinates of k are in the reciprocal axes of the conventional cell.", "The remaining notes are on the crystal's structure and ground state.", "In a crystal of molecules, the gap in r²SCAN+rVV10 was typically 35 to 45% narrower than by G₀W₀ in our tests."], "values": {"r²SCAN_gap_without_the_coupling_eV": 2.7, "r²SCAN_gap_with_the_coupling_eV": 2.69, "valence_top_at": "near k = (0.5, 0.46, 0)", "conduction_bottom_at": "Γ", "valence_spin_splitting_meV": 0, "valence_spin_splitting_coefficient_α_eV_Å": 0, "conduction_spin_splitting_meV": 0, "conduction_spin_splitting_coefficient_α_eV_Å": 0}, "structure": {"cell": {"a": 4.058, "b": 8.447, "c": 16.957, "beta": 90.17}, "sites": [["C", "4e", 0.0159, 0.1795, 0.3908], ["C", "4e", 0.0892, 0.6782, 0.5779], ["C", "4e", 0.2167, 0.0633, 0.4302], ["C", "4e", 0.2662, 0.5893, 0.6337], ["C", "4e", 0.2968, 0.6628, 0.7058], ["H", "4e", 0.0368, 0.6417, 0.5181], ["H", "4e", 0.2871, 0.0953, 0.4913], ["H", "4e", 0.4163, 0.6196, 0.7586], ["O", "4e", 0.3094, 0.5608, 0.9002], ["S", "4e", 0.108, 0.6571, 0.206], ["Br", "4e", 0.4374, 0.1135, 0.1123]], "relaxed_in": "r²SCAN+rVV10", "starting_structure": "a measured one from the Crystallography Open Database"}, "ground_state": {"method": "r²SCAN+rVV10", "program": "dft", "energy_above_hull_meV_per_atom": 317, "magnetic_order": "none"}, "notes_on_the_results": {"notes": ["Without the coupling, neither edge is a threefold level that lies clear of the other bands, so no split-off energy is given."]}, "run_times": {"this_property": ["r²SCAN single point (44 atoms, 16 k-points): 31 s on 4 vCPUs (Intel Xeon).", "r²SCAN single point (44 atoms, 80 k-points): 7 s on 16 vCPUs (AMD EPYC).", "r²SCAN single point with band energies, 3 runs (44 atoms, 16 k-points): from 4 s (bands at 9 k-points) to 18 s (bands at 19 k-points) on 16 vCPUs, summing to 29 s.", "r²SCAN+SOC single point with band energies (44 atoms, 16 k-points, with a search for the band edges over many further k-points): 10 s on 16 vCPUs (AMD EPYC).", "Together these used 14 vCPU-minutes."]}}